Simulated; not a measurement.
{"material": "amorphous La₀.₇Ba₀.₃O₁.₃₅ on Si", "family": "amorphous insulators on silicon, germanium and other cubic channels", "design": {"channel": "Si", "host": "La", "guest": "Ba", "share": 0.3, "nitrogen": 0}, "what": "one periodic stack of amorphous La₀.₇Ba₀.₃O₁.₃₅ and Si(001), with two interfaces", "formula": "Ba13La30O74Si88", "method": "A stack is periodic, with two abrupt interfaces on Si(001), and has no native oxide, interlayer, hydrogen or fixed charge. The insulator has just enough extra anions to take the electrons of the faces' cut bonds. The insulator was melted and quenched between the faces by the learned potential PET-MAD, with every mass set to 25 u, under restraints that keep the channel whole, its back bonds free of anions, the anions apart and the film unpolarised. Then r²SCAN relaxed it for up to about eight steps at one k-point, with the channel's inner planes held, and lined up the two sides by the potentials at their atoms. The insulator's edges are medians over 6 cells of the glass alone, which PET-MAD quenched and r²SCAN relaxed. They are from PBE0 with 1/ε∞ of exact exchange, in one snapshot of PET-MAD's zero-point and 300 K vibrations. The channel's edges are HSE06's at r²SCAN's lattice, with the valence edge raised as spin–orbit coupling raises r²SCAN's. The code is our DFT code, but for the channel's lattice and spin–orbit shift and the glass's ε∞, which are VASP's.", "check_against_measurements": {"summary": "This method failed its check, against internal photoemission from one group on 12 channels and photoemission from seven groups on silicon. Between channels, a change in the insulator's conduction edge over the channel's valence edge was 0.68 eV off (root mean square), where 0.5 was allowed and predicting no change gives 0.70. A change of insulator was 0.69 eV off for electrons, against 0.64, and 0.87 for holes, against 0.92. Without silica, both were about twice as far off as predicting no change. Against internal photoemission, the conduction edges of insulators other than silica lay 0.5 eV too low on silicon, on average, and 0.5 eV too high on germanium. Barriers for holes were 0.7 eV too high on average, and Al₂O₃'s and HfO₂'s on silicon 0.9 to 2.3 eV too high. Nine of the alloy channels weren't compared, SiGe among them. The channel's gap, which the barrier for electrons subtracts, is unchecked, as are the density, the permittivity and the bonds.", "properties": {}}, "caveats": ["The potential feels no long-range field, and it sets where the ions near the interface end up, and so the interface's dipole. Melting eight pairs again in r²SCAN moved their mean barriers by up to 0.7 eV, and the standard errors leave that out.", "A stack has a gap if r²SCAN gives it over 0.3 eV at its one k-point. The others are averaged in, and the mean is unsound if they are the majority.", "By our own rule, a cell is partly crystallised if its cations' strongest Bragg peak is over half a perfect crystal's. Glassy ones have 0.15 to 0.4 of it, and some lie between.", "The hybrid's gaps of these glasses can miss those of real films by about 2 eV either way. Silica's is 9.9 eV against a measured 8.9 (Afanas'ev and Stesmans, 2000)."], "against_photoemission": "This very pair wasn't compared. In the check's AlLaO₃ on Si, the insulator's conduction edge over the channel's valence edge is within 0.1 eV of one group's measured value, and the barrier for holes is 0.36 eV above what follows from that group's gap of the insulator. In the check's LaLuO₃ on Si, the insulator's conduction edge over the channel's valence edge is 0.12 eV below one group's measured value, and the barrier for holes is 0.21 eV above what follows from that group's gap of the insulator. In the check's LaScO₃ on Si, the insulator's conduction edge over the channel's valence edge is 0.18 eV below one group's measured value, and the barrier for holes is within 0.1 eV of what follows from that group's gap of the insulator. This design may miss by another amount.", "this_stack": {"electron_barrier_ev": 1.382, "hole_barrier_ev": 2.159, "r2scan_gap_at_one_k_point_ev": 1.218}, "mean_of_all_stacks": {"electron_barrier_ev": 1.334, "hole_barrier_ev": 2.207, "percent_with_a_gap": 90.0}, "partly_crystallised": false, "strongest_bragg_peak_of_the_cations": 0.217, "mean_atom_of_the_channel_faces": {"bonds_to_insulator_anions": 2.0, "bonds_to_insulator_cations": 0.0, "bonds_along_the_face": 0.0, "share_with_under_four_bonds": 0.0}, "largest_force_left_ev_angstrom": 0.292, "quench_ps": 13.8, "structure_from_learned_potential": {"lattice_angstrom": [[10.88, 0.0, 0.0], [0.0, 10.88, 0.0], [0.0, 0.0, 34.388]], "sites_fractional": [["Si", 0.978, 0.9782, 0.3959], ["Si", 0.2712, 0.2803, 0.3982], ["Si", 0.0205, 0.5161, 0.3931], ["Si", 0.2338, 0.7246, 0.3976], ["Si", 0.5298, 0.0216, 0.3988], ["Si", 0.7372, 0.2391, 0.3908], ["Si", 0.4908, 0.4766, 0.3992], ["Si", 0.7744, 0.7681, 0.3977], ["Si", 0.1321, 0.3769, 0.3551], ["Si", 0.3762, 0.1259, 0.3604], ["Si", 0.1277, 0.8727, 0.3584], ["Si", 0.3811, 0.6216, 0.359], ["Si", 0.6231, 0.3779, 0.3547], ["Si", 0.8796, 0.1234, 0.3553], ["Si", 0.6281, 0.874, 0.3586], ["Si", 0.8765, 0.6272, 0.3565], ["Si", 0.0035, 0.2513, 0.3166], ["Si", 0.2517, 0.0013, 0.3187], ["Si", 0.0021, 0.7515, 0.3167], ["Si", 0.2549, 0.5039, 0.3163], ["Si", 0.4979, 0.2482, 0.3169], ["Si", 0.7496, 0.9995, 0.3166], ["Si", 0.5009, 0.7506, 0.3183], ["Si", 0.7513, 0.5026, 0.3167], ["Si", 0.125, 0.125, 0.2768], ["Si", 0.375, 0.375, 0.2768], ["Si", 0.125, 0.625, 0.2768], ["Si", 0.375, 0.875, 0.2768], ["Si", 0.625, 0.125, 0.2768], ["Si", 0.875, 0.375, 0.2768], ["Si", 0.625, 0.625, 0.2768], ["Si", 0.875, 0.875, 0.2768], ["Si", 0.0, 0.0, 0.2373], ["Si", 0.25, 0.25, 0.2373], ["Si", 0.0, 0.5, 0.2373], ["Si", 0.25, 0.75, 0.2373], ["Si", 0.5, 0.0, 0.2373], ["Si", 0.75, 0.25, 0.2373], ["Si", 0.5, 0.5, 0.2373], ["Si", 0.75, 0.75, 0.2373], ["Si", 0.125, 0.375, 0.1977], ["Si", 0.375, 0.125, 0.1977], ["Si", 0.125, 0.875, 0.1977], ["Si", 0.375, 0.625, 0.1977], ["Si", 0.625, 0.375, 0.1977], ["Si", 0.875, 0.125, 0.1977], ["Si", 0.625, 0.875, 0.1977], ["Si", 0.875, 0.625, 0.1977], ["Si", 0.0, 0.25, 0.1582], ["Si", 0.25, 0.0, 0.1582], ["Si", 0.0, 0.75, 0.1582], ["Si", 0.25, 0.5, 0.1582], ["Si", 0.5, 0.25, 0.1582], ["Si", 0.75, 0.0, 0.1582], ["Si", 0.5, 0.75, 0.1582], ["Si", 0.75, 0.5, 0.1582], ["Si", 0.125, 0.125, 0.1186], ["Si", 0.375, 0.375, 0.1186], ["Si", 0.125, 0.625, 0.1186], ["Si", 0.375, 0.875, 0.1186], ["Si", 0.625, 0.125, 0.1186], ["Si", 0.875, 0.375, 0.1186], ["Si", 0.625, 0.625, 0.1186], ["Si", 0.875, 0.875, 0.1186], ["Si", 0.001, 0.0021, 0.0776], ["Si", 0.2501, 0.2473, 0.0779], ["Si", 0.0025, 0.5028, 0.0788], ["Si", 0.2464, 0.7498, 0.0786], ["Si", 0.4983, 0.0033, 0.079], ["Si", 0.7472, 0.2507, 0.0776], ["Si", 0.5028, 0.4993, 0.0794], ["Si", 0.7532, 0.7462, 0.0798], ["Si", 0.1313, 0.382, 0.039], ["Si", 0.3723, 0.1205, 0.0366], ["Si", 0.1274, 0.8781, 0.0372], ["Si", 0.3747, 0.6212, 0.0413], ["Si", 0.6256, 0.3808, 0.0371], ["Si", 0.8723, 0.1256, 0.0373], ["Si", 0.6244, 0.871, 0.043], ["Si", 0.8835, 0.6317, 0.0383], ["Si", 0.9838, 0.2789, 0.0023], ["Si", 0.2773, 0.9659, 0.9953], ["Si", 0.985, 0.7783, 0.9965], ["Si", 0.2757, 0.4875, 0.9975], ["Si", 0.4785, 0.2695, 1.0], ["Si", 0.758, 0.9723, 0.0018], ["Si", 0.4893, 0.7576, 0.0043], ["Si", 0.7763, 0.4925, 0.9992], ["O", 0.8112, 0.937, 0.89], ["La", 0.2882, 0.2137, 0.6793], ["La", 0.3422, 0.5928, 0.6589], ["O", 0.9463, 0.1512, 0.6008], ["La", 0.5847, 0.4229, 0.9204], ["O", 0.6959, 0.0035, 0.9601], ["O", 0.2336, 0.5485, 0.9572], ["Ba", 0.1413, 0.453, 0.5769], ["O", 0.2817, 0.7629, 0.4407], ["O", 0.2025, 0.241, 0.4379], ["O", 0.1542, 0.6051, 0.6321], ["O", 0.6349, 0.3522, 0.7026], ["Ba", 0.0212, 0.9995, 0.7299], ["O", 0.9338, 0.6365, 0.5077], ["La", 0.157, 0.7477, 0.7931], ["O", 0.7633, 0.6773, 0.6367], ["O", 0.8889, 0.4561, 0.5981], ["La", 0.6604, 0.0977, 0.7287], ["La", 0.5639, 0.0721, 0.9053], ["O", 0.9736, 0.4605, 0.4346], ["O", 0.1054, 0.6541, 0.729], ["O", 0.3738, 0.3746, 0.9856], ["La", 0.7179, 0.784, 0.7247], ["La", 0.3579, 0.7311, 0.9184], ["O", 0.8114, 0.1471, 0.6807], ["O", 0.622, 0.9286, 0.6841], ["La", 0.7207, 0.7683, 0.9227], ["Ba", 0.5649, 0.807, 0.6152], ["O", 0.7795, 0.2897, 0.434], ["O", 0.9302, 0.8395, 0.5816], ["O", 0.0562, 0.2734, 0.7316], ["Ba", 0.0095, 0.5192, 0.9262], ["La", 0.4141, 0.8836, 0.7131], ["O", 0.2999, 0.5694, 0.7926], ["O", 0.5301, 0.2216, 0.959], ["O", 0.6807, 0.0143, 0.5995], ["La", 0.8634, 0.9666, 0.6314], ["O", 0.8789, 0.3826, 0.9897], ["O", 0.3827, 0.3755, 0.4113], ["O", 0.5095, 0.5557, 0.6172], ["O", 0.1259, 0.6194, 0.4072], ["Ba", 0.4864, 0.7568, 0.816], ["O", 0.5416, 0.6971, 0.9648], ["O", 0.4474, 0.3252, 0.797], ["O", 0.114, 0.0858, 0.6688], ["O", 0.634, 0.1337, 0.4062], ["O", 0.5552, 0.9276, 0.7671], ["La", 0.5201, 0.471, 0.5533], ["Ba", 0.013, 0.2405, 0.8277], ["O", 0.5166, 0.6736, 0.7227], ["La", 0.8378, 0.2785, 0.5596], ["O", 0.2226, 0.7633, 0.8643], ["O", 0.8664, 0.8734, 0.9863], ["Ba", 0.9472, 0.9178, 0.5087], ["La", 0.9901, 0.6547, 0.669], ["La", 0.6482, 0.1806, 0.4777], ["O", 0.6579, 0.6239, 0.5288], ["O", 0.3839, 0.8576, 0.9881], ["La", 0.7648, 0.9518, 0.8171], ["La", 0.6404, 0.2887, 0.831], ["O", 0.3932, 0.1341, 0.6263], ["La", 0.3354, 0.4397, 0.8473], ["Ba", 0.2521, 0.0075, 0.4576], ["O", 0.6922, 0.4559, 0.7825], ["La", 0.8202, 0.5842, 0.8259], ["O", 0.0377, 0.0865, 0.8845], ["Ba", 0.2357, 0.2138, 0.9229], ["Ba", 0.3945, 0.0874, 0.7948], ["O", 0.9886, 0.8622, 0.8178], ["La", 0.8775, 0.1127, 0.9265], ["La", 0.5922, 0.1564, 0.6353], ["O", 0.8238, 0.1291, 0.5005], ["O", 0.0342, 0.2385, 0.96], ["La", 0.7045, 0.4742, 0.6462], ["O", 0.4609, 0.2869, 0.8822], ["O", 0.703, 0.464, 0.8678], ["O", 0.1435, 0.0226, 0.5185], ["O", 0.9107, 0.8406, 0.6871], ["O", 0.2378, 0.9978, 0.9516], ["O", 0.8749, 0.8756, 0.4091], ["La", 0.8364, 0.357, 0.7435], ["O", 0.5847, 0.0704, 0.8396], ["O", 0.4357, 0.108, 0.7188], ["La", 0.0306, 0.8601, 0.8833], ["O", 0.886, 0.6826, 0.8849], ["O", 0.4466, 0.5662, 0.8893], ["O", 0.8021, 0.9554, 0.7516], ["O", 0.3209, 0.4241, 0.707], ["O", 0.5557, 0.522, 0.4387], ["O", 0.728, 0.2155, 0.8971], ["La", 0.9912, 0.2429, 0.4616], ["La", 0.1509, 0.4615, 0.749], ["O", 0.9954, 0.3523, 0.5159], ["O", 0.5332, 0.8426, 0.8937], ["O", 0.0244, 0.033, 0.4369], ["O", 0.6508, 0.3236, 0.5977], ["O", 0.033, 0.7413, 0.954], ["O", 0.3731, 0.7955, 0.6547], ["O", 0.3338, 0.5154, 0.5309], ["O", 0.5006, 0.9852, 0.444], ["O", 0.8949, 0.4679, 0.6879], ["O", 0.671, 0.3543, 0.5102], ["Ba", 0.1817, 0.0723, 0.5908], ["O", 0.1748, 0.3073, 0.6286], ["La", 0.7797, 0.5263, 0.4735], ["La", 0.5028, 0.4633, 0.7455], ["La", 0.8448, 0.6534, 0.5693], ["O", 0.9691, 0.4619, 0.7917], ["O", 0.1528, 0.3674, 0.8701], ["O", 0.7143, 0.7468, 0.8004], ["La", 0.9867, 0.2664, 0.6583], ["Ba", 0.5121, 0.7352, 0.4678], ["O", 0.7295, 0.7142, 0.439], ["Ba", 0.1497, 0.5595, 0.4826], ["O", 0.268, 0.8964, 0.7678], ["O", 0.79, 0.1895, 0.7897], ["O", 0.7503, 0.5462, 0.956]]}, "structure_after_r2scan": {"lattice_angstrom": [[10.88, 0.0, 0.0], [0.0, 10.88, 0.0], [0.0, 0.0, 34.388]], "sites_fractional": [["Si", 0.977, 0.9765, 0.3962], ["Si", 0.267, 0.277, 0.3986], ["Si", 0.0193, 0.5153, 0.3936], ["Si", 0.2325, 0.7242, 0.3967], ["Si", 0.5257, 0.0192, 0.3971], ["Si", 0.7333, 0.2375, 0.3895], ["Si", 0.4853, 0.4753, 0.3986], ["Si", 0.774, 0.7643, 0.3981], ["Si", 0.1297, 0.3755, 0.3555], ["Si", 0.3727, 0.1249, 0.3599], ["Si", 0.126, 0.8726, 0.3582], ["Si", 0.3783, 0.6205, 0.3583], ["Si", 0.6202, 0.3779, 0.3543], ["Si", 0.8792, 0.1224, 0.3554], ["Si", 0.6271, 0.8704, 0.3586], ["Si", 0.875, 0.6246, 0.3567], ["Si", 0.0025, 0.2504, 0.3165], ["Si", 0.25, 0.0001, 0.3182], ["Si", 0.0007, 0.7498, 0.3167], ["Si", 0.2526, 0.5018, 0.3161], ["Si", 0.4962, 0.2469, 0.3166], ["Si", 0.7486, 0.9978, 0.3168], ["Si", 0.4998, 0.749, 0.3179], ["Si", 0.75, 0.5015, 0.3164], ["Si", 0.125, 0.125, 0.2768], ["Si", 0.375, 0.375, 0.2768], ["Si", 0.125, 0.625, 0.2768], ["Si", 0.375, 0.875, 0.2768], ["Si", 0.625, 0.125, 0.2768], ["Si", 0.875, 0.375, 0.2768], ["Si", 0.625, 0.625, 0.2768], ["Si", 0.875, 0.875, 0.2768], ["Si", 0.0, 0.0, 0.2373], ["Si", 0.25, 0.25, 0.2373], ["Si", 0.0, 0.5, 0.2373], ["Si", 0.25, 0.75, 0.2373], ["Si", 0.5, 0.0, 0.2373], ["Si", 0.75, 0.25, 0.2373], ["Si", 0.5, 0.5, 0.2373], ["Si", 0.75, 0.75, 0.2373], ["Si", 0.125, 0.375, 0.1977], ["Si", 0.375, 0.125, 0.1977], ["Si", 0.125, 0.875, 0.1977], ["Si", 0.375, 0.625, 0.1977], ["Si", 0.625, 0.375, 0.1977], ["Si", 0.875, 0.125, 0.1977], ["Si", 0.625, 0.875, 0.1977], ["Si", 0.875, 0.625, 0.1977], ["Si", 0.0, 0.25, 0.1582], ["Si", 0.25, 0.0, 0.1582], ["Si", 0.0, 0.75, 0.1582], ["Si", 0.25, 0.5, 0.1582], ["Si", 0.5, 0.25, 0.1582], ["Si", 0.75, 0.0, 0.1582], ["Si", 0.5, 0.75, 0.1582], ["Si", 0.75, 0.5, 0.1582], ["Si", 0.125, 0.125, 0.1186], ["Si", 0.375, 0.375, 0.1186], ["Si", 0.125, 0.625, 0.1186], ["Si", 0.375, 0.875, 0.1186], ["Si", 0.625, 0.125, 0.1186], ["Si", 0.875, 0.375, 0.1186], ["Si", 0.625, 0.625, 0.1186], ["Si", 0.875, 0.875, 0.1186], ["Si", 0.9997, 0.0035, 0.0776], ["Si", 0.2514, 0.2463, 0.0778], ["Si", 0.0031, 0.5024, 0.0786], ["Si", 0.2447, 0.7525, 0.0782], ["Si", 0.5015, 0.9997, 0.0783], ["Si", 0.7464, 0.2513, 0.0782], ["Si", 0.5001, 0.5011, 0.08], ["Si", 0.7545, 0.7461, 0.0791], ["Si", 0.1277, 0.3763, 0.039], ["Si", 0.3799, 0.1239, 0.0366], ["Si", 0.1284, 0.885, 0.0364], ["Si", 0.369, 0.6194, 0.0415], ["Si", 0.626, 0.3846, 0.0389], ["Si", 0.8682, 0.1246, 0.0375], ["Si", 0.624, 0.8649, 0.0405], ["Si", 0.8884, 0.6347, 0.0377], ["Si", 0.976, 0.2772, 0.0019], ["Si", 0.283, 0.9753, 0.9953], ["Si", 0.9902, 0.7843, 0.9946], ["Si", 0.2694, 0.4838, 0.9978], ["Si", 0.4849, 0.276, 0.0001], ["Si", 0.7587, 0.9723, 0.0005], ["Si", 0.4815, 0.7512, 0.0025], ["Si", 0.7736, 0.4957, 0.0011], ["O", 0.793, 0.9409, 0.8859], ["La", 0.2768, 0.2229, 0.6725], ["La", 0.2819, 0.5788, 0.6524], ["O", 0.9413, 0.133, 0.598], ["La", 0.5521, 0.4698, 0.9239], ["O", 0.6953, 0.0068, 0.9589], ["O", 0.2238, 0.5362, 0.9567], ["Ba", 0.1238, 0.4148, 0.5719], ["O", 0.2822, 0.7617, 0.4399], ["O", 0.1979, 0.2356, 0.4381], ["O", 0.0988, 0.6141, 0.616], ["O", 0.6277, 0.3701, 0.7101], ["Ba", 0.0221, 0.0071, 0.732], ["O", 0.9347, 0.633, 0.5102], ["La", 0.144, 0.7413, 0.7874], ["O", 0.7495, 0.6434, 0.6346], ["O", 0.8698, 0.4132, 0.6008], ["La", 0.6474, 0.1265, 0.723], ["La", 0.5481, 0.0901, 0.9055], ["O", 0.9741, 0.4609, 0.4353], ["O", 0.1254, 0.6331, 0.7124], ["O", 0.3743, 0.3762, 0.9867], ["La", 0.7102, 0.8099, 0.7308], ["La", 0.3356, 0.7611, 0.9168], ["O", 0.7623, 0.1621, 0.6656], ["O", 0.6191, 0.9196, 0.6789], ["La", 0.7044, 0.7836, 0.9214], ["Ba", 0.5556, 0.7677, 0.6155], ["O", 0.7733, 0.2892, 0.4326], ["O", 0.9139, 0.8335, 0.5853], ["O", 0.0354, 0.2653, 0.7509], ["Ba", 0.9938, 0.5256, 0.928], ["La", 0.4061, 0.8827, 0.7096], ["O", 0.2821, 0.5731, 0.7894], ["O", 0.5426, 0.2396, 0.9587], ["O", 0.6538, 0.9909, 0.5917], ["La", 0.8272, 0.9604, 0.6325], ["O", 0.8745, 0.3852, 0.9899], ["O", 0.3784, 0.3733, 0.4108], ["O", 0.4819, 0.5337, 0.6189], ["O", 0.1241, 0.6202, 0.4067], ["Ba", 0.4647, 0.7745, 0.8143], ["O", 0.5191, 0.6886, 0.9613], ["O", 0.423, 0.3449, 0.797], ["O", 0.0992, 0.1062, 0.6706], ["O", 0.6302, 0.1311, 0.4036], ["O", 0.5463, 0.965, 0.7644], ["La", 0.5093, 0.4597, 0.5538], ["Ba", 0.9809, 0.2592, 0.8294], ["O", 0.5102, 0.7057, 0.7354], ["La", 0.8095, 0.251, 0.5595], ["O", 0.2109, 0.7779, 0.859], ["O", 0.8681, 0.8749, 0.984], ["Ba", 0.9274, 0.9025, 0.5089], ["La", 0.9637, 0.6473, 0.6671], ["La", 0.6347, 0.1747, 0.4753], ["O", 0.6593, 0.61, 0.531], ["O", 0.3787, 0.8569, 0.9894], ["La", 0.7232, 0.9977, 0.8166], ["La", 0.6131, 0.3239, 0.8338], ["O", 0.3427, 0.1341, 0.6145], ["La", 0.3089, 0.4592, 0.848], ["Ba", 0.2472, 0.0028, 0.4606], ["O", 0.6736, 0.492, 0.7866], ["La", 0.8089, 0.6234, 0.8269], ["O", 0.0256, 0.0857, 0.8789], ["Ba", 0.2237, 0.2306, 0.9231], ["Ba", 0.3739, 0.1089, 0.7879], ["O", 0.9698, 0.8145, 0.8148], ["La", 0.8687, 0.115, 0.9218], ["La", 0.5466, 0.1219, 0.6261], ["O", 0.8108, 0.1177, 0.4977], ["O", 0.0225, 0.2349, 0.9592], ["La", 0.6814, 0.442, 0.6467], ["O", 0.4429, 0.321, 0.8852], ["O", 0.6779, 0.4971, 0.8727], ["O", 0.1368, 0.9772, 0.5206], ["O", 0.8965, 0.8394, 0.688], ["O", 0.257, 0.0121, 0.9506], ["O", 0.8735, 0.8735, 0.4085], ["La", 0.8198, 0.3871, 0.7493], ["O", 0.5373, 0.0919, 0.8399], ["O", 0.4381, 0.1101, 0.7021], ["La", 0.014, 0.8593, 0.8776], ["O", 0.8742, 0.6925, 0.8893], ["O", 0.4181, 0.5977, 0.8858], ["O", 0.7972, 0.9897, 0.752], ["O", 0.3172, 0.4273, 0.7054], ["O", 0.5483, 0.5251, 0.4378], ["O", 0.7339, 0.2074, 0.884], ["La", 0.9768, 0.2408, 0.4607], ["La", 0.1413, 0.4531, 0.7459], ["O", 0.9573, 0.3475, 0.5147], ["O", 0.5128, 0.869, 0.8973], ["O", 0.0223, 0.0294, 0.4376], ["O", 0.6165, 0.3014, 0.595], ["O", 0.0483, 0.7511, 0.9529], ["O", 0.3564, 0.7775, 0.6536], ["O", 0.3158, 0.4952, 0.5323], ["O", 0.497, 0.9841, 0.4426], ["O", 0.8833, 0.455, 0.6883], ["O", 0.6551, 0.345, 0.5097], ["Ba", 0.1523, 0.0024, 0.5937], ["O", 0.1533, 0.3603, 0.6404], ["La", 0.7776, 0.518, 0.4786], ["La", 0.4843, 0.4887, 0.7471], ["La", 0.865, 0.6338, 0.5742], ["O", 0.9587, 0.5151, 0.7871], ["O", 0.1262, 0.3808, 0.8708], ["O", 0.6917, 0.785, 0.8056], ["La", 0.9607, 0.2673, 0.6533], ["Ba", 0.5154, 0.7349, 0.4668], ["O", 0.733, 0.7106, 0.44], ["Ba", 0.1498, 0.5747, 0.4838], ["O", 0.2495, 0.9055, 0.7621], ["O", 0.7422, 0.2183, 0.7883], ["O", 0.7391, 0.5537, 0.9592]]}, "definitions": "The barrier for holes is the channel's valence edge less the insulator's, and that for electrons is the insulator's conduction edge less the channel's. By our own rule, the glass's valence edge passes over one filled level for every 20 anions, which in oxides usually puts it 0.2 to 0.7 eV under the highest, and with nitrogen can put it further. Its conduction edge passes over up to as many empty levels that are spread over fewer than ten atoms.", "run_times": ["r²SCAN and HSE06 on the channel's crystal in our DFT code (8 atoms): 26 s on 16 vCPUs (Intel Xeon).", "melt, quench and vibrations of the glass with PET-MAD, 6 runs (94 atoms): 910 to 2,899 s each on 4 vCPUs (AMD EPYC, Intel Xeon).", "r²SCAN relaxation of the glass in our DFT code, 6 runs (94 atoms): 314 to 965 s each on 16 vCPUs (AMD EPYC, Intel Xeon).", "levels of the glass in our DFT code, once with HSE06 and twice with dielectric-dependent PBE0, 6 runs (94 atoms): 373 to 571 s each on 16 vCPUs (AMD EPYC, Intel Xeon).", "melt and quench of the insulator on the channel with PET-MAD, 10 runs (205 atoms): 444 to 1,368 s each on 16 vCPUs (AMD EPYC, Intel Xeon).", "r²SCAN relaxation of the stack in our DFT code, 10 runs (205 atoms): 143 to 849 s each on 16 vCPUs (AMD EPYC, Intel Xeon)."]}